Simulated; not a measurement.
{"material": "amorphous Ta₈₃Hf₁₇ oxide", "family": "optical oxide films and glasses", "design": {"base": "Ta", "second": "Hf", "second_percent": 17, "third": null, "third_percent": 0, "fourth": null, "fourth_percent": 0}, "nominal_atomic_percent": {"Hf": 4.98, "O": 70.72, "Ta": 24.3}, "method": "One cell of this glass, which learned potentials quenched from the melt and DFT then relaxed. One cell's values scatter about the glass's. Springs kept the hot anions from pairing. So fast a quench leaves more disorder than a real glass has, and the composition may really crystallise or unmix. VASP then calculated the cells in r²SCAN+rVV10 at one k-point, without spin. A cell counts as relaxed if no force is over 0.15 eV/Å. A learned potential proposes how the ions follow a strain or a field, and directions in which it slides are pinned. That can leave one cell's modulus a fifth too high. The moduli are Voigt's averages, an upper bound. Neighbours are counted within 1.32 times the cation's usual distance to its three nearest anions, and their means are over the cations. The mean bond length averages each kind of bond's median. The formation energy is from the elements' crystals and molecules, whose runs had their own cutoff and k-meshes, with no correction. The electrons' responses are plain r²SCAN's. The spectrum is of independent electrons on a finer mesh, with the empty bands raised by HSE06's shift. Tauc's line is fitted where α is 30,000 to 200,000 per cm, and no gap is given where it ends well below the cells' lowest transitions. The index is at 633 nm, from ε∞ in a finite field, with that spectrum's dispersion.", "check_against_measurements": {"summary": "Against measurements on dense films and bulk glasses of oxides and oxynitrides, this method's mean error, and its root-mean-square error in a change, were: density 1% low and 5% (45 cases); Young's modulus 18% low and 21% (29 cases); index 1% high and 3% (34 cases); dielectric constant κ 3% low and 37% (76 cases); Tauc gap 13% low and 23% (31 cases, and 1 with no value). Over amorphous materials of all sorts, they were 1% high and 2% for 50 bond lengths, and 1% high and 13% for 53 coordination numbers. No formation energy or thermal conductivity was compared.", "properties": {"density": {"bar": "met", "least_change_taken_as_resolved": "12%"}, "Young's modulus": {"bar": "missed, with an error in a change of 21% (23% among films), against a bar of 11% and 64% for predicting no change", "least_change_taken_as_resolved": "26%"}, "refractive index": {"bar": "missed, with an error in a change of 4.1% among films, against a bar of 3.5% and 19% for predicting no change", "least_change_taken_as_resolved": "7%"}, "dielectric constant κ": {"bar": "missed, with an error in a change of 37% (45% among films), against a bar of 15% and 90% for predicting no change", "least_change_taken_as_resolved": "57%"}, "Tauc gap": {"bar": "missed, with an error in a change of 23%, against a bar of 9% and 39% for predicting no change", "least_change_taken_as_resolved": "26%"}, "mean bond length": {"bar": "missed, with an error in a change of 2.7% among films, against a bar of 2% and 22% for predicting no change", "least_change_taken_as_resolved": "4%"}, "mean coordination number": {"bar": "missed, with an error in a change of 13% (15% among films), against a bar of 10% and 69% for predicting no change", "least_change_taken_as_resolved": "17%"}}}, "atoms_in_the_cell": {"Hf": 5, "O": 70, "Ta": 24}, "density_g_per_cm3": 8.039, "youngs_modulus_gpa": 110.146, "mean_coordination": 5.897, "mean_bond_length_angstrom": 2.001, "formation_energy_ev_per_atom": -3.128, "static_dielectric_constant": 21.238, "refractive_index": 2.136, "tauc_gap_ev": 4.652, "bulk_modulus_gpa": 88.392, "shear_modulus_gpa": 42.616, "electronic_dielectric_constant": 4.38, "hse06_gap_between_levels_at_gamma_ev": 4.548, "failures": [], "structure_from_the_learned_potential": {"cubic_cell_side_angstrom": 11.064, "positions_angstrom": {"Hf": [[2.226, 1.991, 6.428], [9.506, 1.639, 5.972], [8.788, 7.201, 5.95], [5.452, 6.804, 3.83], [2.147, 7.616, 7.044]], "O": [[0.522, 6.397, 7.089], [3.541, 2.528, 9.406], [7.534, 0.83, 5.749], [0.373, 1.102, 5.85], [0.47, 7.69, 9.532], [0.975, 0.956, 3.011], [6.922, 8.783, 10.705], [10.506, 4.825, 9.078], [10.016, 3.001, 4.235], [1.274, 3.571, 7.159], [9.368, 8.185, 7.601], [0.61, 5.216, 3.558], [10.022, 2.242, 9.977], [9.631, 5.329, 5.68], [7.439, 6.083, 4.578], [5.191, 5.093, 9.377], [4.887, 4.854, 4.426], [5.744, 4.585, 6.982], [1.401, 3.85, 10.615], [4.52, 6.137, 2.121], [0.663, 9.195, 6.928], [2.685, 8.816, 8.724], [7.758, 8.629, 5.064], [0.052, 10.856, 9.181], [7.351, 0.537, 9.624], [3.472, 6.329, 7.728], [0.992, 9.254, 0.443], [9.823, 0.155, 0.56], [8.129, 10.394, 2.782], [10.865, 9.936, 2.801], [1.413, 7.402, 2.148], [2.878, 6.639, 10.939], [4.101, 2.78, 6.732], [10.836, 5.949, 0.459], [5.669, 10.339, 4.521], [3.507, 9.303, 6.386], [2.034, 2.831, 4.485], [8.822, 7.876, 1.389], [6.538, 2.374, 7.711], [9.572, 3.248, 7.013], [9.651, 10.754, 4.932], [7.423, 6.735, 7.462], [6.544, 6.028, 0.54], [8.741, 5.139, 2.476], [5.277, 7.185, 5.825], [7.265, 3.313, 4.699], [9.069, 0.699, 7.752], [8.695, 4.322, 0.033], [9.087, 9.528, 9.578], [3.475, 10.775, 2.811], [5.153, 0.118, 7.329], [2.664, 0.46, 4.954], [2.301, 2.981, 2.092], [4.018, 4.064, 0.499], [10.38, 7.635, 4.635], [7.23, 9.646, 7.671], [1.638, 9.175, 4.396], [5.957, 2.572, 10.217], [8.564, 6.822, 9.926], [10.811, 3.244, 1.555], [4.177, 1.539, 1.137], [6.477, 10.943, 1.074], [2.279, 6.796, 5.178], [5.651, 7.817, 8.813], [4.678, 2.136, 4.087], [4.004, 8.189, 3.724], [1.612, 1.046, 0.353], [6.365, 8.157, 2.549], [4.48, 10.817, 9.88], [2.386, 0.552, 7.832]], "Ta": [[7.611, 10.339, 4.528], [5.489, 0.868, 10.982], [0.974, 7.185, 3.96], [3.839, 9.809, 4.505], [0.612, 3.41, 3.214], [2.67, 2.637, 0.063], [6.967, 0.458, 7.673], [3.609, 10.309, 8.172], [5.433, 3.445, 5.371], [8.583, 4.597, 4.202], [5.152, 3.329, 8.637], [4.578, 5.761, 0.333], [0.486, 10.681, 4.438], [7.595, 8.192, 8.909], [1.131, 7.256, 0.26], [0.432, 10.825, 1.237], [10.482, 3.882, 10.78], [8.396, 6.128, 0.584], [5.336, 6.456, 7.519], [9.384, 0.456, 9.699], [3.146, 1.54, 3.189], [10.81, 9.077, 8.532], [10.86, 4.668, 7.296], [7.392, 9.136, 1.42]]}}, "structure_relaxed_by_dft": {"cubic_cell_side_angstrom": 10.949, "positions_angstrom": {"Hf": [[2.172, 2.084, 6.357], [9.26, 1.851, 5.891], [8.489, 7.141, 5.845], [5.515, 6.56, 3.756], [2.159, 7.716, 6.625]], "O": [[0.444, 6.975, 7.426], [3.41, 2.507, 9.225], [7.269, 0.9, 5.71], [0.304, 1.244, 5.843], [0.139, 7.73, 9.849], [0.946, 1.148, 2.946], [6.876, 8.776, 10.544], [10.618, 4.915, 8.859], [9.855, 2.772, 4.026], [1.623, 3.836, 7.098], [9.191, 8.169, 7.401], [10.918, 5.015, 3.511], [10.173, 2.187, 9.81], [9.657, 5.479, 5.691], [7.489, 5.966, 4.428], [5.039, 5.044, 9.166], [5.271, 4.536, 4.263], [5.519, 4.527, 6.833], [1.487, 3.966, 10.535], [4.43, 5.982, 2.125], [0.444, 9.459, 6.515], [2.077, 8.834, 8.419], [7.403, 8.519, 4.951], [0.155, 10.632, 8.967], [7.393, 0.468, 9.641], [3.29, 6.446, 7.578], [1.288, 9.072, 0.734], [9.926, 0.016, 0.589], [8.092, 10.258, 2.786], [0.154, 9.812, 3.088], [1.387, 6.943, 2.26], [2.882, 6.624, 10.784], [4.147, 2.573, 6.625], [10.601, 5.822, 0.501], [5.547, 10.312, 4.399], [3.643, 9.312, 6.411], [2.077, 2.842, 4.43], [8.811, 7.788, 1.299], [6.577, 2.49, 7.433], [9.975, 3.39, 6.832], [9.439, 10.764, 5.008], [7.212, 6.686, 7.385], [6.483, 5.978, 0.433], [8.468, 4.981, 2.284], [5.128, 6.906, 5.697], [7.642, 3.311, 4.951], [8.972, 0.891, 7.713], [8.607, 4.257, 10.706], [9.066, 9.409, 9.365], [3.277, 10.601, 2.748], [5.071, 0.299, 7.816], [2.445, 0.308, 4.934], [2.363, 3.064, 2.058], [4.114, 3.966, 0.421], [10.004, 7.684, 4.422], [7.143, 9.644, 7.418], [1.741, 8.592, 4.639], [5.835, 2.385, 9.96], [8.433, 6.795, 9.702], [10.71, 3.17, 1.398], [4.169, 1.522, 1.166], [6.346, 10.788, 1.145], [1.52, 6.068, 5.41], [5.465, 7.912, 8.642], [4.668, 1.979, 4.095], [4.039, 7.997, 3.74], [1.672, 1.028, 0.39], [6.318, 7.974, 2.438], [4.126, 10.495, 10.058], [2.362, 0.59, 7.753]], "Ta": [[7.511, 10.275, 4.53], [5.367, 0.726, 10.86], [0.686, 6.98, 3.988], [3.795, 9.66, 4.395], [0.565, 3.178, 3.054], [2.68, 2.652, 0.046], [6.939, 0.53, 7.744], [3.445, 10.187, 8.227], [5.688, 3.178, 5.377], [8.851, 4.614, 4.032], [5.041, 3.244, 8.433], [4.567, 5.709, 0.326], [0.458, 10.442, 4.906], [7.47, 8.19, 8.766], [1.152, 7.151, 0.375], [0.618, 10.692, 1.427], [10.448, 3.92, 10.513], [8.392, 6.029, 0.472], [5.166, 6.384, 7.484], [9.495, 0.41, 9.602], [3.117, 1.547, 3.138], [10.755, 8.79, 8.363], [0.131, 4.951, 7.077], [7.369, 9.025, 1.412]]}}, "run_times": ["melt and quench on the learned potential PET-MAD-S 1.6, 4 runs (99 atoms): 4,277 to 4,806 s each on 4 vCPUs (Intel Xeon).", "r²SCAN+rVV10 relaxation in VASP, 6 runs (99 atoms): 412 to 3,359 s each on 16 vCPUs (AMD EPYC, Intel Xeon).", "r²SCAN response to a field in VASP, 4 runs (99 atoms): 1,517 to 3,330 s each on 16 vCPUs (AMD EPYC, Intel Xeon).", "r²SCAN+rVV10 force constants in VASP, 4 runs (99 atoms): 462 to 1,055 s each on 16 vCPUs (AMD EPYC, Intel Xeon).", "r²SCAN+rVV10 elastic constants in VASP, 6 runs (99 atoms): 957 to 1,702 s each on 16 vCPUs (AMD EPYC, Intel Xeon).", "HSE06 levels in VASP, 4 runs (99 atoms): 189 to 361 s each on 16 vCPUs (AMD EPYC, Intel Xeon).", "r²SCAN optical spectrum in VASP, 4 runs (99 atoms): 473 to 1,021 s each on 16 vCPUs (AMD EPYC, Intel Xeon).", "melt and quench on the learned potential PET-MAD-S 1.6 (with VASP's single points, to correct its pressure), 2 runs (99 atoms): 7,212 to 7,788 s each on 4 vCPUs (AMD EPYC, Intel Xeon)."]}